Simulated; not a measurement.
{"formula": "Ta2VMn", "space_group": "P4/mmm", "property": "plasma frequency and Fermi velocity", "method": {"name": "r²SCAN", "program": "The DFT code and BoltzTraP2 26.3.1", "known_error": "In our tests on 28 metals, its plasma frequencies missed the measured ones by 13% in the median and were mostly too high, most of all in the magnets Fe and FeSn, at 1.7 and 2.6 times the measured."}, "notes": ["BoltzTraP2 interpolated the bands from 396 irreducible k-points. The sums over the Fermi surface are at 300 K, without spin–orbit coupling. The plasma frequency is Drude's, unscreened. All electrons are taken to have one mean free path λ, which isn't calculated. Correlations that make electrons heavier are left out.", "These are the figures of the magnetic order that is given, and can change much with that order.", "The remaining notes are on the crystal's structure and ground state.", "r²SCAN can give a metal moments that are too large, or that the real one lacks, and can choose the wrong order."], "structure": {"cell": {"a": 4.378, "c": 3.113}, "sites": [["Ta", "2e", 0, 0.5, 0.5], ["V", "1a", 0, 0, 0], ["Mn", "1c", 0.5, 0.5, 0]], "relaxed_in": "r²SCAN", "starting_structure": "a calculated one from the Alexandria database"}, "values": {"plasma_frequency_eV": 5.16, "rms_fermi_velocity_1e5_m_per_s": 3.77, "resistivity_times_mean_free_path_1e-16_ohm_m2": 8.08, "lowest_plasma_frequency_eV": 5.14, "highest_plasma_frequency_eV": 5.21, "resistivity_times_mean_free_path_along_best_axis_1e-16_ohm_m2": 7.89, "resistivity_times_mean_free_path_along_worst_axis_1e-16_ohm_m2": 8.17}, "ground_state": {"method": "r²SCAN", "program": "dft", "energy_above_hull_meV_per_atom": 106, "magnetic_order": "antiferromagnetic"}, "notes_on_the_results": {"notes": ["The plasma frequency is 5.14 eV in the ab plane and 5.21 along c, with a root mean square of 5.16. On their own k-mesh, these sums have 1.07 states per eV and atom at the Fermi level.", "The resistivity times λ is 8.17 × 10⁻¹⁶ Ω m² in the ab plane and 7.89 along c, with a harmonic mean of 8.08."]}, "run_times": {"this_property": ["r²SCAN single point with band energies, 5 runs (8 atoms, 720 k-points, spin-polarised): from 12 s (bands at 75 k-points) to 29 s (bands at 320 k-points) on 16 vCPUs (Intel Xeon), summing to 1.7 min.", "BoltzTraP2, band interpolation and Boltzmann transport, 3 runs (8 atoms, 16 bands): from 12 s (168 irreducible k-points) to 16 s (75 irreducible k-points) on 4 vCPUs (AMD EPYC), summing to 40 s.", "Together these used 29 vCPU-minutes."]}}